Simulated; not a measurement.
{"formula": "Ni2P2Se3S3", "space_group": "P1", "property": "phonon spectrum", "method": {"name": "harmonic phonons by finite displacements in r²SCAN+rVV10", "program": "The DFT code for the forces and phonopy 4.13 for the interpolation, with our own scripts for the force constants and sums", "known_error": "In our tests of r²SCAN on magnetic insulators, mostly with a U, the highest optical frequency at Γ, without any longitudinal shift, was typically 1% from the measured one and at worst 35% (17 crystals), and the entropy, which lacks the spins' part, up to 22% too low (4)."}, "notes": ["The force constants are from frozen waves at 8 distinct wavevectors, on a superlattice that is at least 11 Å across.", "The LO–TO splitting is from Born charges and ε∞ found by perturbation theory with PBEsol+U, on the crystal as relaxed in PBEsol+U, with a U of 6.2 eV on Ni, so the longitudinal modes and the highest frequency are less sure than the rest.", "The optical frequencies at Γ are without the shift of the longitudinal modes.", "The sums over the modes are given whether or not the crystal survives to each temperature, and leave out anharmonicity, thermal expansion and the spins' part.", "An instability between the calculated wavevectors could be missed, as could a weak one to a uniform strain.", "The Debye temperature is that of a Debye spectrum with the same mean frequency, and can lie far from the usual one, which rests on the sound waves.", "The dispersion's lines are in the reciprocal axes of the conventional cell, and run from Γ up to the wave that doubles the primitive cell. A point with * is interpolated, which is least sure for the lowest branches, and can make a real mode imaginary. At ζ = 0 the longitudinal modes have their shift for that direction.", "Wavevectors q are in the reciprocal axes of the conventional cell.", "The remaining notes are on the crystal's structure and ground state.", "Without a U, the gap in r²SCAN+rVV10 of a compound with moments on an open d shell can be several times too narrow.", "r²SCAN+rVV10 can choose the wrong magnetic order, or give one to a crystal that really has none."], "caution": "Some of these results are doubtful; see the notes after them.", "values": {"has_imaginary_modes": false, "highest_frequency_cm-1": 567, "optical_frequencies_at_gamma_cm-1": [92, 100, 109, 127, 141, 147, 151, 155, 163, 167, 174, 176, 185, 192, 212, 223, 233, 238, 243, 249, 302, 357, 451, 489, 524, 550, 551], "highest_longitudinal_frequency_at_gamma_cm-1": 565, "frequencies_at_zone_boundary_cm-1": {"q = (0, 0, 1/2)": [21, 24, 49, 96, 98, 108, 125, 138, 147, 150, 153, 164, 167, 175, 177, 186, 192, 211, 222, 236, 238, 242, 249, 302, 357, 451, 490, 525, 547, 552], "q = (0, 1/2, 0)": [69, 75, 94, 98, 108, 114, 117, 131, 136, 146, 152, 159, 170, 175, 179, 190, 195, 213, 214, 227, 236, 239, 246, 304, 364, 454, 500, 531, 555, 561], "q = (0, 1/2, 1/2)": [70, 73, 98, 102, 109, 114, 117, 125, 134, 146, 152, 158, 170, 174, 179, 191, 195, 213, 215, 229, 235, 238, 248, 304, 364, 457, 500, 531, 554, 560], "q = (1/2, 1/2, 0)": [70, 76, 92, 99, 104, 109, 118, 132, 136, 150, 156, 160, 165, 170, 181, 183, 186, 212, 218, 234, 238, 239, 253, 305, 363, 462, 496, 527, 550, 567], "q = (1/2, 0, 0)": [71, 74, 95, 98, 105, 112, 120, 130, 136, 146, 158, 159, 169, 172, 177, 184, 190, 215, 216, 229, 233, 240, 252, 304, 364, 462, 493, 536, 549, 562], "q = (1/2, 0, 1/2)": [72, 73, 96, 98, 101, 112, 118, 132, 137, 147, 156, 159, 169, 171, 179, 184, 190, 212, 217, 230, 234, 240, 252, 304, 364, 461, 495, 536, 550, 562], "q = (1/2, 1/2, 1/2)": [72, 74, 93, 98, 102, 108, 115, 134, 139, 148, 156, 158, 166, 170, 180, 182, 185, 209, 219, 236, 239, 240, 253, 305, 363, 461, 499, 529, 550, 565]}, "dispersion_cm-1": {"(ζ, 0, 0)": {"ζ = 0": [0, 0, 0, 92, 100, 109, 128, 141, 147, 152, 155, 164, 167, 174, 176, 189, 194, 212, 224, 233, 241, 243, 250, 302, 358, 452, 491, 530, 550, 557], "ζ = 1/4*": [35, 59, 81, 92, 106, 110, 126, 132, 142, 146, 158, 159, 167, 174, 177, 187, 190, 213, 220, 230, 238, 241, 252, 303, 362, 457, 492, 533, 550, 559], "ζ = 1/2": [71, 74, 95, 98, 105, 112, 120, 130, 136, 146, 158, 159, 169, 172, 177, 184, 190, 215, 216, 229, 233, 240, 252, 304, 364, 462, 493, 536, 549, 562]}, "(0, ζ, 0)": {"ζ = 0": [0, 0, 0, 92, 100, 109, 130, 141, 147, 152, 155, 163, 169, 175, 177, 185, 193, 212, 223, 233, 241, 244, 252, 302, 357, 455, 495, 527, 550, 555], "ζ = 1/4*": [33, 60, 81, 95, 100, 113, 128, 131, 141, 148, 151, 164, 167, 173, 182, 186, 192, 212, 219, 229, 238, 243, 248, 304, 361, 455, 497, 529, 553, 557], "ζ = 1/2": [69, 75, 94, 98, 108, 114, 117, 131, 136, 146, 152, 159, 170, 175, 179, 190, 195, 213, 214, 227, 236, 239, 246, 304, 364, 454, 500, 531, 555, 561]}, "(0, 0, ζ)": {"ζ = 0": [0, 0, 0, 92, 100, 109, 127, 141, 147, 151, 155, 163, 167, 174, 176, 185, 193, 212, 224, 234, 239, 243, 249, 302, 358, 451, 489, 525, 550, 552], "ζ = 1/4*": [15, 17, 34, 94, 99, 108, 126, 140, 147, 151, 154, 164, 167, 175, 177, 186, 192, 212, 223, 235, 238, 242, 249, 302, 357, 451, 489, 525, 548, 552], "ζ = 1/2": [21, 24, 49, 96, 98, 108, 125, 138, 147, 150, 153, 164, 167, 175, 177, 186, 192, 211, 222, 236, 238, 242, 249, 302, 357, 451, 490, 525, 547, 552]}}, "density_of_states": {"bin_width_cm-1": 40, "percent_of_modes": [1, 5, 16, 16, 19, 14, 6, 3, 1, 3, 0, 3, 3, 8, 2]}, "mean_frequency_cm-1": 231, "mean_frequency_by_element_cm-1": {"Ni": 153, "P": 395, "Se": 150, "S": 253}, "debye_temperature_of_the_mean_frequency_K": 442, "widest_gap_cm-1": 87, "branch_groups": [{"branches": 17, "range_cm-1": [0, 196], "kinetic_energy_percent": {"Se": 46, "Ni": 32, "S": 15}}, {"branches": 6, "range_cm-1": [209, 255], "kinetic_energy_percent": {"S": 74, "Ni": 10}}, {"branches": 1, "range_cm-1": [302, 306], "kinetic_energy_percent": {"S": 52, "P": 26, "Se": 21}}, {"branches": 1, "range_cm-1": [357, 364], "kinetic_energy_percent": {"P": 44, "S": 36, "Se": 19}}, {"branches": 1, "range_cm-1": [451, 462], "kinetic_energy_percent": {"P": 83, "Se": 15}}, {"branches": 1, "range_cm-1": [489, 500], "kinetic_energy_percent": {"P": 79, "S": 15}}, {"branches": 1, "range_cm-1": [524, 536], "kinetic_energy_percent": {"P": 67, "S": 31}}, {"branches": 2, "range_cm-1": [547, 567], "kinetic_energy_percent": {"P": 67, "S": 32}}], "zero_point_energy_meV_per_atom": 42.9, "vibrational_free_energy_meV_per_atom": {"50 K": 43, "100 K": 40, "200 K": 24, "298 K": -1, "600 K": -118, "1000 K": -332}, "vibrational_entropy_J_per_K_mol_atoms": {"50 K": 2.5, "100 K": 8.8, "200 K": 20.2, "298 K": 28.5, "600 K": 44.8, "1000 K": 57.3}, "isochoric_heat_capacity_J_per_K_mol_atoms": {"50 K": 5.5, "100 K": 13.0, "200 K": 19.5, "298 K": 22.0, "600 K": 24.1, "1000 K": 24.6}, "isochoric_specific_heat_at_298_K_J_per_g_K": 0.429, "mean_on_site_force_constant_N_per_m": {"Ni": 90, "P": 334, "Se": 136, "S": 150}, "rms_displacement_along_one_axis_at_298_K_Å": {"Ni": 0.1, "P": 0.087, "Se": 0.096, "S": 0.097}, "rms_displacement_along_one_axis_at_0_K_Å": {"Ni": 0.047, "P": 0.045, "Se": 0.043, "S": 0.052}, "rms_displacement_by_axis_at_298_K_Å": {"Ni": {"a": 0.088, "b": 0.089, "c": 0.117}, "P": {"a": 0.077, "b": 0.077, "c": 0.102}, "Se": {"a": 0.091, "b": 0.088, "c": 0.11}, "S": {"a": 0.085, "b": 0.088, "c": 0.109}}}, "structure": {"cell": {"a": 5.939, "b": 5.971, "c": 6.772, "alpha": 81.47, "beta": 73.55, "gamma": 60.52}, "sites": [["Ni", "1a", 0, 0, 0], ["Ni", "1a", 0.3332, 0.3441, 0.0014], ["P", "1a", 0.6251, 0.6572, 0.1618], ["P", "1a", 0.7108, 0.6722, 0.827], ["Se", "1a", 0.0968, 0.3228, 0.7473], ["Se", "1a", 0.2447, 0.0108, 0.2477], ["Se", "1a", 0.7422, 0.0269, 0.7486], ["S", "1a", 0.3914, 0.6734, 0.7688], ["S", "1a", 0.5988, 0.3244, 0.2279], ["S", "1a", 0.9367, 0.664, 0.2277]], "relaxed_in": "r²SCAN+rVV10", "starting_structure": "a calculated one from the Alexandria database"}, "ground_state": {"method": "r²SCAN+rVV10", "program": "dft", "energy_above_hull_meV_per_atom": 5, "magnetic_order": "antiferromagnetic"}, "notes_on_the_results": {"notes": ["The zone's boundary is listed only where a wave doubles the cell. The softest mode there has 46% of its kinetic energy on Se, 23% on Ni, 18% on S and 12% on P, and moves the atoms mostly along a.", "The displacements are rough, since they rest on long waves that slide layers, chains or molecules past one another.", "The forces are those of its calculated antiferromagnetic order at 0 K."]}, "run_times": {"this_property": ["r²SCAN+rVV10 single point, 280 runs (spin-polarised): from 27 s (20 atoms, 72 k-points) to 3.6 min (40 atoms, 36 k-points) on 16 vCPUs, summing to 7.6 h.", "PBEsol+U single point (20 atoms, 24 k-points, spin-polarised): 48 s on 4 vCPUs (Intel Xeon).", "PBEsol+U relaxation, 2 runs (20 atoms, spin-polarised): 56 s (100 k-points, 2 steps) and 76 s (24 k-points, 9 steps) on 16 vCPUs (Intel Xeon).", "PBEsol+U single point with band energies, 3 runs (20 atoms, 100 k-points, spin-polarised): from 96 s (bands at 45 k-points) to 2.1 min (bands at 88 k-points) on 16 vCPUs (Intel Xeon), summing to 5.6 min.", "PBEsol+U DFPT permittivity and Born charges with their ground state (20 atoms, 40 k-points, further k-points of its own for the field's response, spin-polarised): 7.0 min on 16 vCPUs (Intel Xeon).", "phonopy, phonon spectrum and thermal properties from given force constants (10 atoms): 2 s on 4 vCPUs (AMD EPYC).", "phonopy, phonon density of states from given force constants (10 atoms): 1 s on 4 vCPUs (AMD EPYC).", "phonopy, phonon dispersion from given force constants (10 atoms): 1 s on 4 vCPUs (AMD EPYC).", "Together these used 126 vCPU-hours."]}}